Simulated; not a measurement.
{"formula": "Sr2Pd4Zn3Ga", "space_group": "P-4m2", "property": "relaxed structure and formation energy", "method": {"name": "r²SCAN", "program": "dft", "known_error": "On alloys and other crystals with few anions or none in our tests, it missed measured formation enthalpies by 0.05 eV per atom and volumes by 1.5% on average. Its competing phases and elements may have used any of our builds. Put on one zero, their energies agreed within 0.13 meV per atom in nine of ten, but about one magnetic run in fifty ended in another state."}, "notes": ["A learned potential took the relaxation's first steps, and DFT finished it. No distortion of lower symmetry was looked for, except any that an order of spins or orbitals brings, so the crystal may be unstable against one.", "The hull is built from a list of measured and predicted phases of these elements, in the same method. Most of those were relaxed by a learned potential and then loosely by DFT, which in a few left the potential's cell as it was.", "In our tests the cohesive energies of 22 transition metals missed by 0.4 eV per atom on average, and a compound carries its elements' errors in proportion.", "The states at the Fermi level are averaged over about 0.1 eV.", "A label such as Pd1 counts that element's sites, in the structure's order.", "Our list of phases has no other structure of this formula, so none was compared."], "values": {"formation_energy_eV_per_atom": -0.626, "energy_above_hull_meV_per_atom": 26, "cohesive_energy_eV_per_atom": 3.35, "band_gap_eV": 0.0, "states_at_fermi_level_per_eV_per_atom": 0.41, "unenhanced_sommerfeld_coefficient_mJ_per_K2_per_mol_of_atoms": 0.97, "density_g_per_cm3": 7.32, "volume_Å3_per_atom": 19.67, "magnetic_order": "none", "dimensions_of_bonding": 3, "is_polar": false, "nearest_neighbours_Å": {"Pd–Ga": 2.54, "Pd–Zn": 2.54, "Sr–Zn": 3.3}, "neighbours": {"Sr": "6 Zn (4 at 3.30 and 2 at 3.44 Å), 8 Pd (4 at 3.33 and 4 at 3.36 Å) and 2 Ga at 3.44 Å", "Pd1 and Pd2": "4 Zn at 2.55 Å, 4 Pd at 3.08 Å and 4 Sr at 3.33 Å [distorted cuboctahedron]", "Pd3": "3 Zn (2 at 2.54 and 1 at 2.55 Å), 2 Ga at 2.54 Å and 4 Sr at 3.36 Å", "Zn1": "4 Pd at 2.54 Å, 4 Ga at 3.08 Å and 4 Sr at 3.44 Å", "Zn2": "5 Pd at 2.55 Å and 4 Sr at 3.30 Å", "Ga": "4 Pd at 2.54 Å, 4 Zn at 3.08 Å and 4 Sr at 3.44 Å"}, "lowest_mixture_of_other_formulas": [{"formula": "SrPd2Zn3", "space_group": "P6/mmm", "share_of_atoms": 0.4, "formation_energy_eV_per_atom": -0.558, "structure_is_from": "OQMD"}, {"formula": "SrPd3Zn2", "space_group": "P6/mmm", "share_of_atoms": 0.3, "formation_energy_eV_per_atom": -0.676, "structure_is_from": "Alexandria"}, {"formula": "SrPdGa", "space_group": "P2_1/c", "share_of_atoms": 0.2, "formation_energy_eV_per_atom": -0.72, "structure_is_by_analogy": true}, {"formula": "SrPd3Ga2", "space_group": "P6/mmm", "share_of_atoms": 0.1, "formation_energy_eV_per_atom": -0.812, "structure_is_from": "OQMD"}], "energy_above_that_mixture_meV_per_atom": 26}, "structure": {"cell": {"a": 4.356, "c": 10.369}, "sites": [["Sr", "2g", 0, 0.5, 0.2435], ["Pd", "1a", 0, 0, 0], ["Pd", "1b", 0.5, 0.5, 0], ["Pd", "2g", 0, 0.5, 0.626], ["Zn", "1c", 0.5, 0.5, 0.5], ["Zn", "2g", 0, 0.5, 0.872], ["Ga", "1d", 0, 0, 0.5]], "relaxed_in": "r²SCAN", "before_relaxation": {"source": "a calculated one from the Alexandria database", "space_group": "P-4m2", "cell": {"a": 4.383, "c": 10.558}, "sites": [["Sr", "2g", 0, 0.5, 0.2454], ["Pd", "1a", 0, 0, 0], ["Pd", "1b", 0.5, 0.5, 0], ["Pd", "2g", 0, 0.5, 0.6274], ["Zn", "1c", 0.5, 0.5, 0.5], ["Zn", "2g", 0, 0.5, 0.8703], ["Ga", "1d", 0, 0, 0.5]]}}, "notes_on_the_results": {"notes": ["The formation energy is relative to fcc Sr (ferromagnetic in r²SCAN, unlike the real metal; the moments lower that metal by about 8 meV per Sr atom), fcc Pd (ferromagnetic in r²SCAN, unlike the real metal; the moments lower that metal by about 10 meV per Pd atom), hcp Zn and α-Ga.", "No lower state came from starting with parallel or opposed spins."]}, "run_times": {"relaxation_and_ground_state": ["The learned potential PET-MAD, first guess at the structure, which DFT may not use (10 atoms): 11 s on 4 vCPUs (AMD EPYC).", "r²SCAN single point, 9 runs (10 atoms): from 14 s (192 k-points, light settings) to 30 s (192 k-points, spin-polarised, light settings) on 4 vCPUs (AMD EPYC), summing to 3.0 min.", "r²SCAN single point, 3 runs (20 atoms, spin-polarised, light settings): from 16 s (98 k-points) to 27 s (96 k-points) on 16 vCPUs (AMD EPYC), summing to 61 s.", "r²SCAN relaxation (10 atoms, 196 k-points, 5 steps): 11 s on 16 vCPUs (AMD EPYC).", "r²SCAN single point with band energies (10 atoms, 256 k-points, bands at 115 k-points): 13 s on 16 vCPUs (AMD EPYC).", "Together these used 35 vCPU-minutes."]}}